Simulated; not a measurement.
{"formula": "CeOF", "space_group": "R-3m", "property": "effective masses", "method": {"name": "r²SCAN+U without spin–orbit coupling or phonons, as the bare bands' conductivity masses, averaged over each edge's carriers at 300 K", "program": "The DFT code and BoltzTraP2 26.3.1"}, "notes": ["A carrier's mass is the harmonic mean over directions.", "The distance to the next band is the least at one k-point, among the states within 0.1 eV of the edge.", "The masses are averaged over magnetic domains.", "A density-of-states mass is that of one band with both spins which would hold as many carriers.", "The moments are held in their order, which a real crystal may have lost at 300 K. Another order, even of nearly the same energy, can halve or double a heavy mass.", "Values are capped at 50 mₑ. A heavier mass is only rough, and the interpolation's noise can make it far too light.", "These masses can depend strongly on the U, and with the same U two codes differed by a quarter in one of our tests. Real carriers in such a crystal may hop as small polarons, which are left out.", "Coordinates of k are in the reciprocal axes of the conventional cell.", "The remaining notes are on the crystal's structure and ground state.", "In our tests on UO₂, CeO₂ and CeF₃, the gap in r²SCAN+U was about 1 to 3 eV too narrow (against the measured gaps in Chen and Kaltsoyannis, J. Phys. Chem. C 126, 11426, 2022; Lukens et al., Chemical Science, 2023; and Itoh et al., Journal of Luminescence, 2009).", "r²SCAN+U can choose the wrong magnetic order, or give one to a crystal that really has none."], "caution": "Some of these results are doubtful; see the notes after them.", "values": {"electron_mass_mₑ": 4.2, "electron_masses_by_direction_mₑ": {"in the ab plane": 2.8, "along c": "over 50"}, "electron_density_of_states_mass_mₑ": 5.1, "effective_density_of_conduction_states_at_300_K_per_cm3": 2.9e+20, "conduction_bottom_at": "near k = (0.33, 0.33, 0.5)", "distance_to_the_next_conduction_band_of_its_spin_eV": 0.18, "distance_to_the_conduction_bottom_of_the_other_spin_eV": 0.36, "hole_mass_mₑ": 22, "hole_masses_by_direction_mₑ": {"in the ab plane": 16, "along c": "over 50"}, "hole_density_of_states_mass_mₑ": 9.8, "effective_density_of_valence_states_at_300_K_per_cm3": 7.6e+20, "valence_top_at": "Γ", "distance_to_the_next_valence_band_of_its_spin_eV": 0.11, "distance_to_the_valence_top_of_the_other_spin_eV": 2.99}, "structure": {"cell": {"a": 4.001, "c": 20.091}, "sites": [["Ce", "6c", 0, 0, 0.2416], ["O", "6c", 0, 0, 0.1227], ["F", "6c", 0, 0, 0.3704]], "relaxed_in": "r²SCAN+U (U = 1 eV on Ce)", "starting_structure": "a calculated one from the Open Quantum Materials Database"}, "ground_state": {"method": "r²SCAN+U", "program": "dft", "energy_above_hull_meV_per_atom": 0, "magnetic_order": "ferromagnetic", "kind_of_order_is_decided_in_this_method": false}, "notes_on_the_results": {"notes": ["Electrons, whose edge lies at a point near k = (0.33, 0.33, 0.5): 2.81 mₑ in the ab plane and 93 along c, with a harmonic mean of 4.15. Their density-of-states mass, that of one band with both spins which would hold as many carriers as all their valleys do, is 5.10 mₑ. At the edge's own wavevector, the next band of its spin lies 0.31 eV higher. Among the states within 0.1 eV of the edge, that vertical distance falls to about 0.18 eV. The other spin's edge lies about 0.36 eV higher.", "Holes, whose edge lies at Γ: 16.0 mₑ in the ab plane and 120 along c, with a harmonic mean of 22.4. Their density-of-states mass, that of one band with both spins which would hold as many carriers as all their valleys do, is 9.75 mₑ. At the edge's own wavevector, the next band of its spin lies 0.23 eV lower. Among the states within 0.1 eV of the edge, that vertical distance falls to about 0.11 eV. The other spin's edge lies about 2.99 eV lower.", "HSE06 puts the conduction bottom near k = (0.33, 0.33, 0), so the electrons' masses may differ from these.", "The gap of these bands, 1.44 eV, is well under HSE06's, 3.41, so their edges may be other states than the real ones, or have other shapes.", "The conduction band may be cerium's 4f, which r²SCAN misplaces.", "The remaining notes are on the crystal's structure and ground state.", "The magnetic order is undecided, since the lowest states are too close to rank with confidence.", "An order of the f orbitals strains the crystal by up to 0.4% and shifts atoms by up to 0.01 Å, which is averaged out in the structure that is given."], "on_the_method": {"known_error": "We have no test on magnets or on bands as narrow as its electrons' and holes', whose masses depend strongly on the functional and the U, and whose real carriers often hop as small polarons."}}, "run_times": {"this_property": ["r²SCAN+U single point with band energies, 4 runs (6 atoms, 480 k-points, spin-polarised): from 39 s to 73 s (both of those: bands at 320 k-points) on 16 vCPUs (Intel Xeon), summing to 3.8 min.", "BoltzTraP2, band interpolation and Boltzmann transport (6 atoms, 8 bands, 428 irreducible k-points): 9 s on 4 vCPUs (AMD EPYC).", "Together these used 62 vCPU-minutes."]}}